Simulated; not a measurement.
{"series": "Single impacts of F on a monolayer of MoS₂, along the normal, aimed at point 1 of an evenly scattered sequence", "what_changes": "the impact's energy", "about": "These values are gathered from the members' own records, and the series may have further members that aren't given here. A pair of members is compared in the methods that have both. The methods disagree on it if two put it in opposite orders, each by more than any stated margin, and it's otherwise too close to tell if one is within that margin. Signs are counted likewise. A percentage is null where the mean size is within the margin. Agreement between methods doesn't show that they're right.", "quantities": [{"quantity": "the share of its energy that the projectile takes away, in %", "methods_and_checks": ["Each value is from one trajectory of a neutral atom into a slab at rest, by Born–Oppenheimer dynamics in VASP in the functional that is named. It hasn't been checked against measurements. The periodic cells are small, which can change what leaves and the damage. Such cells were tested against much larger ones with Ar, on a learned potential. Where either cell lost an atom off its top, both lost as many in about 70%. The counts of broken bonds differed by 28% of their mean. Bonds are judged by distance."], "members": [{"member": "5 eV", "note": "In r²SCAN: The F stays, and once relaxed lies 1.8 Å above the host's top, bonded to 1 S (1.87 Å). Nothing leaves within 702 fs. Once relaxed, the slab's remaining atoms are within 0.1 Å of their places, and no bond between them is broken or new. Its own record lists a doubt.", "r²SCAN": 0.0}, {"member": "25 eV", "note": "In r²SCAN: The F goes right through the slab, and keeps 14.40 eV (57.6% of its energy). Nothing else leaves within 290 fs. No bond is left broken or new.", "r²SCAN": 57.6}]}, {"quantity": "the greatest kinetic energy of any of the slab's atoms, in eV", "methods_and_checks": ["Each value is from one trajectory of a neutral atom into a slab at rest, by Born–Oppenheimer dynamics in VASP in the functional that is named. It hasn't been checked against measurements."], "members": [{"member": "5 eV", "note": "Its own record lists a doubt.", "r²SCAN": 1.18}, {"member": "25 eV", "r²SCAN": 1.78}]}, {"quantity": "the potential energy at the step with the greatest force on the projectile, in eV", "methods_and_checks": ["Single points in VASP on structures from one r²SCAN trajectory for each member, counted from the slab at rest and the projectile far away. All the methods share those structures, and what an impact leaves is partly chance, so their agreement doesn't make a jump between members a trend. No such energy has been checked against a measurement."], "members": [{"member": "5 eV", "note": "Its own record lists a doubt.", "r²SCAN": 2.97, "r²SCAN+rVV10": 2.87, "PBEsol": 2.23, "RPBE": 3.44, "HSE06": 3.05}, {"member": "25 eV", "r²SCAN": 5.25, "r²SCAN+rVV10": 5.12, "PBEsol": 4.43, "RPBE": 5.92}], "agreement": {"margin": 0.2, "all methods": {"on_each_member's_sign": {"agree": 2, "disagree": 0}, "on_each_pair's_order": {"agree": 1, "disagree": 0}}, "r²SCAN+rVV10 against r²SCAN": {"on_each_member's_sign": {"agree": 2, "disagree": 0}, "on_each_pair's_order": {"agree": 1, "disagree": 0}, "mean_difference": -0.115, "mean_absolute_difference_as_percent_of_the_mean_size": 2.8, "mean_absolute_difference_in_changes_between_members_as_percent_of_their_mean_size": 1.3}, "PBEsol against r²SCAN": {"on_each_member's_sign": {"agree": 2, "disagree": 0}, "on_each_pair's_order": {"agree": 1, "disagree": 0}, "mean_difference": -0.78, "mean_absolute_difference_as_percent_of_the_mean_size": 19.0, "mean_absolute_difference_in_changes_between_members_as_percent_of_their_mean_size": 3.5}, "RPBE against r²SCAN": {"on_each_member's_sign": {"agree": 2, "disagree": 0}, "on_each_pair's_order": {"agree": 1, "disagree": 0}, "mean_difference": 0.57, "mean_absolute_difference_as_percent_of_the_mean_size": 13.9, "mean_absolute_difference_in_changes_between_members_as_percent_of_their_mean_size": 8.8}}}]}